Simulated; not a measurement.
{"material": "amorphous SiO₂/largely crystalline HfO₂ with an oxide layer of 50% Sr and 50% V", "family": "dipole layers between amorphous silica and largely crystalline hafnia", "design": {"dopant": "V", "codopant": "Sr", "share": 50}, "added_cations_1e14_per_cm2": {"Sr": 3.63, "V": 3.63}, "method": "Learned potentials made this structure. NEP89 quenched the two films, and PET-MAD relaxed them, and then, with every mass set to 25 u, melted the middle of the stack at 5000 K, held it at 3200 K for 4.5 ps, cooled it to 1400 K in 9 ps and then to 100 K, and relaxed it. r²SCAN at 500 eV (PAW, Γ point, dipole correction) then relaxed it for up to 12 steps, towards 0.12 eV/Å. Atoms tagged 0 stayed where the potentials put them, and those tagged 2 moved as one body. The undoped stacks' and crystalline oxides' values were calculated beforehand in the DFT code, with the same PAW files. A threshold shift is the vacuum step of a blank, which is the same stack with a layer of HfO₂, less this stack's.", "check_against_measurements": "This method missed its check: for six elements, differences between mean shifts were 0.32 V off, where 0.25 was allowed and predicting no change gives 0.44. That supports a large change's direction, and not its size. The other quantities are unchecked. Measured with Sr alone, in other stacks: the most negative of five caps of unknown dose (Kirsch et al., Applied Physics Letters, 2008), whose shifts were 0.25 to 0.6 V in size (Sivasubramani et al., VLSI Symposium 2007). No measured shift was compared for V.", "limits": "There is no silicon channel, gate metal or fixed charge, and the layer was put at the interface by hand. The potentials have no explicit long-range electrostatics. PET-MAD's energies favour large dipoles more than r²SCAN's do, so it probably exaggerates differences between layers. The slab's free faces can set its gap. The melt's height is fixed by an assumed volume for each oxide, which the added thickness mostly repeats.", "note": "This is one small glass. Its step scatters from glass to glass by 0.6 to 1.2 V, depending on the layer, so only the mean of many is a prediction. A state's shares are as the DFT code divides it among the atoms, and another division would give other shares.", "zero_of_the_shifts": "The blank only adds HfO₂ to HfO₂, which should shift nothing, yet its vacuum step lies 0.26 ± 0.05 V from that of the stack with no layer, for an unknown cause. So the zero of these shifts is unsure by about that much, and those from the blank were mostly more negative than the measured ones.", "threshold_shift_of_all_cells_V": {"mean": -0.648, "standard_error": 0.08, "cells": 126, "mean_from_the_stack_with_no_layer": -0.387}, "r2SCAN": {"vacuum_step_hafnia_less_silica_eV": -1.114, "slab_gap_eV": 1.806, "highest_filled_state_shares": {"O": 0.94, "Si": 0.05, "Hf": 0.0, "Sr": 0.01, "V": 0.0}, "lowest_empty_state_shares": {"O": 0.25, "Si": 0.0, "Hf": 0.04, "Sr": 0.0, "V": 0.71}, "threshold_shift_V": 0.567, "largest_force_left_eV_per_angstrom": 0.4, "dopants": {"Sr": {"effective_coordination_number": 5.37, "oxygen_bond_angstrom": 2.546, "share_of_its_oxygens_on_Si": 0.47, "share_of_its_oxygens_on_Hf": 0.41}, "V": {"effective_coordination_number": 3.65, "oxygen_bond_angstrom": 1.718, "share_of_its_oxygens_on_Si": 0.19, "share_of_its_oxygens_on_Hf": 0.69}}, "Si_O_Si_bridges": 44, "oxygens_on_one_Si": 8, "O_O_bonds": 0}, "structure_from_the_learned_potentials": {"cell_angstrom": [10.5, 10.5, 29.0], "elements": "O O Si Si O O O O O Si O O O Si Si Si O O Si O Si O O Si O Si O Si O O O O O O O Si Si O Si O Si Si Si O O O Si Si O Si O O O O Si O O Si O O O O O O Si O O O O O Si O Hf O O O O Hf Hf Hf O O O O O Hf O Hf O Hf O O O O Hf Hf O O Hf O O O Hf Hf Hf O O O O Hf O O Hf O O Hf Hf O O O O O O O O Hf O Hf O O O O Hf O O O Hf Hf O Hf O O Hf O O Sr O O Sr O O O V O O O O V Sr Sr V O O V O O", "tags": "0101110001010011111010110011101101100000001000010100000110111011010100112212122211112121211122221212111212221122211211221221111211121221222112121111111111111111111111", "positions_angstrom": [[4.548, 9.423, 6.053], [9.828, 3.418, 9.165], [1.286, 8.733, 8.662], [0.682, 2.571, 9.496], [2.444, 3.615, 12.238], [3.337, 0.689, 10.239], [8.358, 1.677, 8.223], [8.595, 7.397, 7.516], [8.01, 4.345, 7.328], [4.605, 6.291, 10.076], [7.079, 8.586, 5.563], [0.823, 1.522, 10.726], [4.397, 6.359, 8.44], [4.321, 5.8, 6.943], [5.667, 8.091, 12.182], [5.515, 3.688, 14.725], [8.951, 8.57, 9.842], [8.012, 4.952, 11.988], [9.315, 5.635, 11.358], [0.946, 1.65, 8.205], [9.378, 7.288, 8.932], [2.76, 8.645, 7.974], [5.882, 1.285, 9.452], [2.951, 4.018, 10.752], [8.089, 6.135, 5.337], [7.242, 4.876, 5.984], [7.159, 8.59, 11.699], [4.32, 1.759, 9.537], [5.188, 9.172, 13.208], [6.336, 0.711, 5.081], [4.792, 7.736, 10.804], [3.253, 5.605, 10.683], [6.229, 2.314, 7.12], [5.994, 6.616, 12.879], [0.111, 4.807, 11.885], [0.662, 1.818, 6.594], [0.393, 9.435, 5.987], [3.767, 2.085, 8.055], [6.037, 2.273, 5.523], [2.039, 2.406, 6.018], [8.977, 3.139, 7.792], [6.831, 1.205, 8.121], [1.899, 0.28, 10.922], [0.237, 0.528, 5.688], [6.647, 10.227, 7.5], [4.456, 2.57, 5.382], [3.451, 2.866, 6.638], [8.752, 8.585, 11.461], [1.895, 8.942, 5.545], [1.099, 4.158, 13.035], [9.952, 2.892, 6.509], [6.951, 3.549, 5.011], [3.434, 4.455, 6.92], [9.718, 8.455, 5.394], [8.378, 7.651, 5.929], [4.254, 3.113, 10.432], [1.817, 3.705, 9.656], [3.227, 8.516, 6.4], [9.421, 9.645, 12.413], [0.65, 2.957, 13.951], [2.031, 10.375, 12.45], [3.613, 6.975, 6.073], [6.028, 4.033, 13.217], [5.818, 5.329, 10.649], [6.135, 9.835, 6.003], [9.071, 5.918, 9.769], [0.512, 7.299, 8.838], [9.483, 7.149, 11.967], [0.296, 9.447, 7.6], [5.799, 5.492, 6.377], [6.431, 5.226, 12.175], [1.383, 9.437, 10.11], [1.341, 0.268, 22.459], [5.176, 9.022, 21.98], [0.865, 5.342, 18.411], [10.472, 0.272, 23.932], [1.025, 3.724, 20.383], [9.178, 2.018, 23.559], [1.34, 7.268, 22.458], [9.178, 9.017, 23.562], [3.373, 5.552, 18.486], [9.111, 0.362, 15.571], [3.189, 1.984, 18.745], [0.086, 7.639, 17.486], [5.221, 7.271, 23.938], [7.496, 7.198, 18.629], [8.033, 0.268, 23.988], [4.854, 5.589, 19.876], [2.453, 2.018, 22.175], [10.058, 5.481, 19.876], [3.797, 3.827, 20.202], [4.32, 4.78, 14.999], [10.473, 7.271, 23.932], [8.033, 3.769, 23.986], [3.925, 9.017, 23.563], [6.589, 7.268, 22.464], [8.633, 5.446, 18.342], [10.426, 5.524, 21.975], [10.372, 9.659, 16.294], [7.701, 2.019, 22.176], [1.046, 7.386, 20.185], [1.098, 0.311, 20.289], [7.444, 3.808, 18.656], [1.34, 3.768, 22.458], [2.091, 0.376, 18.144], [8.032, 7.268, 23.989], [5.221, 0.27, 23.937], [7.702, 5.519, 22.175], [1.434, 0.332, 16.071], [4.768, 2.011, 19.962], [7.703, 9.018, 22.176], [5.221, 3.77, 23.938], [3.925, 5.518, 23.564], [10.159, 8.012, 14.98], [2.527, 8.977, 17.918], [3.926, 2.017, 23.565], [7.424, 0.295, 18.661], [6.303, 0.445, 20.32], [10.426, 9.023, 21.976], [5.175, 5.523, 21.981], [6.296, 7.224, 20.364], [10.472, 3.77, 23.93], [2.78, 3.769, 23.986], [2.487, 6.612, 16.249], [8.911, 0.296, 20.165], [10.122, 1.95, 19.827], [6.292, 3.696, 20.299], [6.59, 0.267, 22.465], [5.897, 2.122, 18.229], [8.98, 3.706, 20.068], [0.786, 2.292, 18.204], [2.781, 0.268, 23.987], [2.068, 7.129, 18.39], [10.426, 2.023, 21.973], [2.454, 9.019, 22.172], [5.858, 9.0, 18.588], [9.177, 5.518, 23.56], [6.589, 3.769, 22.464], [5.174, 2.024, 21.98], [2.234, 3.806, 18.755], [2.191, 3.899, 16.427], [2.78, 7.268, 23.985], [10.051, 9.099, 19.829], [2.453, 5.519, 22.174], [7.976, 7.208, 16.507], [7.413, 10.079, 14.002], [6.16, 5.509, 18.387], [6.584, 0.359, 16.454], [10.058, 2.693, 16.08], [4.0, 0.881, 16.711], [8.392, 9.075, 18.378], [8.991, 7.276, 20.04], [9.61, 6.826, 16.204], [4.966, 2.125, 14.678], [9.878, 5.269, 15.762], [6.448, 3.426, 16.042], [0.11, 10.216, 18.194], [2.652, 5.182, 15.448], [1.012, 8.217, 12.934], [2.646, 1.36, 14.215], [4.864, 8.965, 19.986], [8.492, 2.026, 18.236], [3.898, 10.36, 19.879], [5.47, 1.595, 16.466], [1.684, 5.432, 13.934], [3.833, 7.578, 19.855]]}, "structure_after_r2SCAN": {"cell_angstrom": [10.5, 10.5, 29.0], "elements": "O O Si Si O O O O O Si O O O Si Si Si O O Si O Si O O Si O Si O Si O O O O O O O Si Si O Si O Si Si Si O O O Si Si O Si O O O O Si O O Si O O O O O O Si O O O O O Si O Hf O O O O Hf Hf Hf O O O O O Hf O Hf O Hf O O O O Hf Hf O O Hf O O O Hf Hf Hf O O O O Hf O O Hf O O Hf Hf O O O O O O O O Hf O Hf O O O O Hf O O O Hf Hf O Hf O O Hf O O Sr O O Sr O O O V O O O O V Sr Sr V O O V O O", "tags": "0101110001010011111010110011101101100000001000010100000110111011010100112212122211112121211122221212111212221122211211221221111211121221222112121111111111111111111111", "positions_angstrom": [[4.548, 9.423, 6.053], [9.818, 3.453, 9.154], [1.286, 8.733, 8.662], [0.679, 2.617, 9.464], [2.267, 3.854, 12.19], [3.338, 0.746, 10.279], [8.358, 1.677, 8.223], [8.595, 7.397, 7.516], [8.01, 4.345, 7.328], [4.509, 6.441, 10.052], [7.079, 8.586, 5.563], [0.831, 1.603, 10.714], [4.397, 6.359, 8.44], [4.321, 5.8, 6.943], [5.568, 8.504, 11.871], [5.106, 4.658, 14.824], [9.051, 8.778, 9.699], [7.89, 5.146, 12.068], [9.1, 5.914, 11.334], [0.946, 1.65, 8.205], [9.375, 7.396, 8.913], [2.76, 8.645, 7.974], [5.874, 1.341, 9.45], [2.896, 4.121, 10.706], [8.089, 6.135, 5.337], [7.242, 4.876, 5.984], [6.966, 8.983, 11.154], [4.312, 1.814, 9.556], [5.076, 9.583, 12.884], [6.336, 0.711, 5.081], [4.584, 7.938, 10.662], [3.188, 5.702, 10.638], [6.229, 2.314, 7.12], [6.117, 7.162, 12.705], [0.007, 5.196, 11.668], [0.662, 1.818, 6.594], [0.393, 9.435, 5.987], [3.767, 2.085, 8.055], [6.037, 2.273, 5.523], [2.039, 2.406, 6.018], [8.977, 3.139, 7.792], [6.831, 1.205, 8.121], [1.881, 0.334, 10.913], [0.237, 0.528, 5.688], [6.647, 10.227, 7.5], [4.456, 2.57, 5.382], [3.451, 2.866, 6.638], [8.575, 8.905, 11.255], [1.895, 8.942, 5.545], [0.949, 4.623, 12.857], [9.952, 2.892, 6.509], [6.951, 3.549, 5.011], [3.434, 4.455, 6.92], [9.718, 8.455, 5.394], [8.378, 7.651, 5.929], [4.197, 3.187, 10.448], [1.806, 3.763, 9.582], [3.227, 8.516, 6.4], [9.21, 9.934, 12.253], [0.312, 3.579, 13.84], [1.889, 10.509, 12.47], [3.613, 6.975, 6.073], [5.675, 4.702, 13.312], [5.758, 5.586, 10.67], [6.135, 9.835, 6.003], [8.869, 6.094, 9.747], [0.512, 7.299, 8.838], [9.148, 7.438, 11.912], [0.296, 9.447, 7.6], [5.799, 5.492, 6.377], [6.35, 5.653, 12.19], [1.39, 9.49, 10.089], [0.413, 1.213, 22.036], [4.248, 9.967, 21.557], [0.044, 6.256, 17.961], [9.544, 1.216, 23.509], [0.12, 4.687, 19.965], [8.25, 2.962, 23.137], [0.412, 8.213, 22.035], [8.25, 9.961, 23.139], [2.56, 6.479, 18.076], [8.615, 0.947, 15.242], [2.489, 2.96, 18.079], [-0.827, 8.551, 17.308], [4.293, 8.216, 23.515], [6.603, 8.12, 18.224], [7.104, 1.212, 23.565], [4.015, 6.455, 19.456], [1.524, 2.963, 21.753], [9.203, 6.408, 19.438], [2.87, 4.715, 19.819], [4.004, 5.852, 15.062], [9.545, 8.216, 23.51], [7.104, 4.713, 23.564], [2.997, 9.961, 23.14], [5.661, 8.213, 22.041], [7.834, 6.442, 17.814], [9.497, 6.468, 21.552], [9.967, 10.4, 16.041], [6.772, 2.963, 21.753], [0.156, 8.284, 19.804], [0.263, 1.313, 19.897], [6.615, 4.762, 18.077], [0.412, 4.713, 22.036], [1.226, 1.339, 17.987], [7.104, 8.212, 23.566], [4.293, 1.215, 23.514], [6.773, 6.464, 21.752], [0.778, 1.394, 15.891], [3.906, 2.942, 19.528], [6.775, 9.962, 21.753], [4.293, 4.715, 23.515], [2.996, 6.462, 23.141], [9.474, 8.702, 14.813], [1.42, 9.901, 17.449], [2.997, 2.962, 23.142], [6.64, 1.226, 18.337], [5.373, 1.316, 19.927], [9.498, 9.967, 21.553], [4.246, 6.468, 21.558], [5.356, 8.166, 19.932], [9.544, 4.714, 23.508], [1.852, 4.714, 23.564], [1.713, 7.58, 15.788], [8.058, 1.209, 19.837], [9.218, 2.906, 19.425], [5.37, 4.617, 19.773], [5.662, 1.212, 22.042], [5.096, 2.852, 17.843], [8.089, 4.695, 19.583], [-0.02, 3.208, 17.866], [1.852, 1.212, 23.564], [1.2, 8.033, 18.015], [9.497, 2.968, 21.551], [1.526, 9.963, 21.749], [4.912, 9.899, 18.151], [8.249, 6.463, 23.138], [5.661, 4.713, 22.041], [4.246, 2.968, 21.557], [1.389, 4.717, 18.351], [1.626, 4.848, 16.124], [1.851, 8.212, 23.563], [9.122, 9.939, 19.42], [1.525, 6.463, 21.751], [7.118, 8.165, 16.048], [7.164, 9.967, 14.103], [5.318, 6.452, 17.958], [6.055, 1.172, 16.111], [9.268, 3.288, 15.642], [3.454, 1.163, 16.254], [7.468, 9.953, 18.09], [8.055, 8.138, 19.685], [8.745, 7.575, 15.996], [4.27, 3.215, 14.814], [8.998, 6.08, 15.38], [6.199, 4.493, 15.995], [-0.826, 11.182, 17.858], [2.245, 6.098, 15.247], [0.654, 8.508, 13.01], [2.162, 1.901, 14.002], [3.969, 9.906, 19.554], [7.699, 2.917, 17.887], [2.96, 11.315, 19.403], [4.716, 2.162, 16.217], [1.547, 6.001, 13.59], [2.91, 8.564, 19.421]]}, "run_times": ["melt and quench of 2 cells with the learned potential PET-MAD, 64 runs (166 atoms): 2,007 to 5,670 s each on 4 vCPUs (AMD EPYC, Intel Xeon).", "r²SCAN relaxation, 128 runs (166 atoms): 115 to 1,144 s each on 16 vCPUs (AMD EPYC, Intel Xeon).", "HSE06 single point, 4 runs (166 atoms): 723 to 1,045 s each on 16 vCPUs (AMD EPYC, Intel Xeon)."]}